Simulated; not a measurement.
{"material": "amorphous SiO₂/largely crystalline HfO₂ with an oxide layer of Li, at 10.9×10¹⁴ cations/cm²", "family": "thinner and thicker dipole layers between amorphous silica and largely crystalline hafnia", "design": {"dopant": "Li", "codopant": null, "share": 50, "cations": 12}, "added_cations_1e14_per_cm2": {"Li": 10.88}, "method": "Learned potentials made this structure. NEP89 quenched the two films, and PET-MAD relaxed them, and then, with every mass set to 25 u, melted the middle of the stack at 5000 K, held it at 3200 K for 4.5 ps, cooled it to 1400 K in 9 ps and then to 100 K, and relaxed it. r²SCAN at 500 eV (PAW, Γ point, dipole correction) then relaxed it for up to 12 steps, towards 0.12 eV/Å. Atoms tagged 0 stayed where the potentials put them, and those tagged 2 moved as one body. The undoped stacks' and crystalline oxides' values were calculated beforehand in the DFT code, with the same PAW files. A threshold shift is the vacuum step of a blank, which is the same stack with a layer of HfO₂, less this stack's. The blank's layer has as many cations as this one. What HSE06 adds to the blank is taken from a blank with eight. No cell was tested for whether bonds still join the silica to the hafnia.", "check_against_measurements": "At this dose the method failed its check. With La, Al and Y, mean shifts from the blank were 0.37 V off, where predicting no shift gives 0.29, though the three came out in the measured order. From the stack with no layer, which wasn't the check's zero, they were 0.20 V off. The measured values were interpolated or scaled from other doses, and the other elements and quantities are unchecked at this one. No measured shift was compared for Li.", "limits": "There is no silicon channel, gate metal or fixed charge, and the layer was put at the interface by hand. The potentials have no explicit long-range electrostatics. PET-MAD's energies favour large dipoles more than r²SCAN's do, so it probably exaggerates differences between layers. The slab's free faces can set its gap. The melt's height is fixed by an assumed volume for each oxide, which the added thickness mostly repeats.", "note": "This is one small glass. Its step scatters from glass to glass by 0.6 to 1.2 V, depending on the layer, so only the mean of many is a prediction. A state's shares are as the DFT code divides it among the atoms, and another division would give other shares.", "zero_of_the_shifts": "The blank only adds HfO₂ to HfO₂, which should shift nothing, yet its vacuum step lies 0.41 ± 0.05 V from that of the stack with no layer, for an unknown cause. So the zero of these shifts is unsure by about that much, and those from the blank were mostly more negative than the measured ones.", "threshold_shift_of_all_cells_V": {"mean": -1.073, "standard_error": 0.085, "cells": 125, "mean_from_the_stack_with_no_layer": -0.671}, "r2SCAN": {"vacuum_step_hafnia_less_silica_eV": -0.426, "slab_gap_eV": 4.246, "highest_filled_state_shares": {"Si": 0.0, "O": 0.95, "Hf": 0.05, "Li": 0.0}, "lowest_empty_state_shares": {"Si": 0.0, "O": 0.43, "Hf": 0.54, "Li": 0.03}, "threshold_shift_V": -1.503, "largest_force_left_eV_per_angstrom": 0.1, "dopants": {"Li": {"effective_coordination_number": 3.0, "oxygen_bond_angstrom": 1.947, "share_of_its_oxygens_on_Si": 0.66, "share_of_its_oxygens_on_Hf": 0.56}}, "Si_O_Si_bridges": 39, "oxygens_on_one_Si": 18, "O_O_bonds": 0}, "structure_from_the_learned_potentials": {"cell_angstrom": [10.5, 10.5, 28.0], "elements": "Si Si O O Si O O Si O Si Si Si O O O O Si Si O O O O Si O O O O O Si O Si O O O O O Si O Si O Si O O O O O O O O O Si O Si Si Si Si O Si O O O O O Si Si O O O O O O Si O Hf O Hf O O O O O O O O O Hf O Hf Hf O O O O O O Hf Hf O Hf Hf O O O O O O Hf Hf O Hf Hf Hf O O Hf O Hf O O Hf O Hf O O Hf Hf O Hf O O O O O O Hf O O O O Hf O Hf O O Li Li O Li Li O Li Li Li O O Li Li Li Li Li O O", "tags": "011000010001101000101101010110100101011010111000000101110001111011010101222121111121211212211212111121122221112122212222222212112221112211221111111111111111111111", "positions_angstrom": [[4.136, 7.156, 6.337], [5.959, 0.365, 13.872], [9.138, 6.031, 14.271], [8.192, 3.64, 8.655], [0.783, 10.255, 5.989], [3.46, 0.611, 9.021], [5.888, 6.121, 8.556], [4.136, 6.386, 11.654], [10.328, 5.417, 7.934], [1.398, 2.364, 6.482], [1.23, 7.497, 5.908], [5.183, 7.981, 13.961], [5.808, 9.324, 13.214], [1.045, 3.868, 6.058], [2.869, 2.745, 10.377], [9.166, 0.664, 8.854], [3.33, 0.616, 7.414], [4.938, 7.411, 8.952], [5.16, 6.714, 12.87], [4.761, 0.127, 6.874], [2.922, 5.682, 14.878], [9.006, 8.67, 14.008], [5.347, 4.935, 7.534], [3.367, 0.301, 11.624], [4.253, 4.158, 8.443], [4.546, 0.7, 14.543], [7.31, 9.97, 7.09], [1.202, 6.443, 9.999], [9.993, 7.402, 13.927], [4.71, 5.647, 6.218], [8.644, 3.556, 10.221], [0.608, 2.029, 7.864], [0.932, 1.259, 5.354], [1.109, 0.787, 10.177], [3.703, 7.352, 7.896], [4.298, 4.893, 11.025], [5.804, 9.42, 7.158], [5.446, 2.597, 10.307], [9.014, 4.962, 15.566], [8.168, 1.87, 6.708], [0.008, 1.539, 9.267], [9.794, 10.191, 6.585], [9.886, 3.712, 15.01], [6.611, 0.113, 10.509], [2.651, 6.738, 12.091], [0.265, 6.257, 5.465], [1.03, 7.616, 7.538], [5.348, 8.243, 6.09], [2.071, 10.156, 7.007], [5.714, 8.797, 8.662], [7.937, 3.423, 7.082], [10.16, 2.873, 10.12], [8.584, 0.428, 7.332], [2.726, 1.043, 10.397], [4.239, 3.609, 10.006], [1.142, 6.282, 11.637], [6.418, 3.913, 6.905], [10.377, 4.962, 6.372], [2.784, 7.264, 5.48], [4.579, 7.484, 10.506], [0.106, 7.296, 12.422], [7.885, 2.396, 11.05], [6.012, 1.502, 12.664], [0.256, 6.779, 8.702], [6.496, 1.577, 11.091], [8.583, 4.949, 10.936], [2.973, 2.084, 6.784], [9.43, 7.547, 9.191], [0.846, 8.879, 5.138], [0.806, 4.812, 12.096], [8.918, 4.305, 6.127], [3.428, 4.22, 15.27], [3.574, 0.324, 22.798], [10.194, 7.322, 21.335], [6.06, 2.073, 21.034], [0.374, 5.444, 18.619], [6.058, 5.572, 21.042], [7.662, 8.959, 16.709], [4.83, 1.962, 17.409], [7.359, 3.051, 17.994], [5.775, 5.63, 17.674], [10.024, 9.355, 17.086], [0.809, 9.07, 21.042], [2.162, 9.163, 17.042], [0.807, 5.573, 21.048], [2.527, 7.424, 15.734], [0.12, 0.568, 14.765], [2.281, 2.073, 22.426], [0.97, 0.198, 17.711], [8.823, 3.821, 22.803], [8.784, 2.078, 20.839], [3.66, 8.416, 14.351], [10.219, 0.275, 19.268], [3.536, 2.08, 20.842], [7.697, 0.325, 18.739], [10.194, 3.822, 21.332], [8.828, 2.025, 18.703], [9.956, 1.638, 17.04], [6.094, 7.726, 17.252], [5.887, 3.779, 16.935], [6.059, 9.071, 21.039], [10.174, 7.294, 19.175], [9.955, 3.737, 19.225], [3.535, 9.07, 20.846], [3.572, 3.822, 22.801], [8.781, 5.571, 20.846], [2.28, 5.571, 22.431], [3.526, 8.977, 18.571], [9.724, 5.573, 16.914], [8.636, 9.059, 18.66], [2.28, 9.071, 22.43], [0.676, 2.302, 15.419], [8.823, 0.325, 22.793], [8.821, 7.322, 22.805], [7.529, 9.071, 22.427], [7.337, 7.561, 18.83], [10.197, 0.323, 21.326], [6.382, 3.821, 22.852], [3.532, 5.571, 20.845], [7.531, 2.073, 22.423], [3.571, 7.321, 22.8], [4.947, 0.323, 21.328], [6.384, 0.324, 22.852], [1.132, 3.821, 22.858], [3.705, 5.601, 18.51], [7.529, 5.571, 22.43], [7.449, 4.605, 15.697], [3.249, 2.481, 18.59], [1.134, 0.323, 22.853], [1.131, 7.324, 22.862], [6.381, 7.323, 22.855], [5.195, 9.55, 17.864], [2.71, 0.392, 18.924], [4.033, 7.382, 17.047], [4.943, 3.822, 21.327], [8.783, 9.068, 20.844], [4.709, 3.857, 19.209], [4.512, 7.318, 19.334], [0.809, 2.074, 21.039], [4.944, 7.32, 21.329], [2.006, 1.804, 16.938], [8.91, 10.018, 15.408], [1.869, 6.408, 17.635], [2.087, 4.186, 18.932], [6.218, 5.464, 14.493], [4.438, 2.408, 13.704], [4.993, 3.911, 14.874], [8.113, 9.556, 9.902], [3.328, 10.15, 13.425], [3.615, 4.178, 16.909], [7.324, 5.767, 19.368], [9.518, 4.919, 12.596], [3.809, 1.042, 16.142], [2.476, 3.054, 14.651], [6.042, 7.372, 15.162], [10.453, 7.515, 16.919], [1.209, 3.548, 10.972], [8.244, 6.289, 9.717], [5.012, 9.736, 11.039], [6.163, 0.637, 17.737], [0.613, 7.567, 15.084], [7.282, 0.503, 14.778]]}, "structure_after_r2SCAN": {"cell_angstrom": [10.5, 10.5, 28.0], "elements": "Si Si O O Si O O Si O Si Si Si O O O O Si Si O O O O Si O O O O O Si O Si O O O O O Si O Si O Si O O O O O O O O O Si O Si Si Si Si O Si O O O O O Si Si O O O O O O Si O Hf O Hf O O O O O O O O O Hf O Hf Hf O O O O O O Hf Hf O Hf Hf O O O O O O Hf Hf O Hf Hf Hf O O Hf O Hf O O Hf O Hf O O Hf Hf O Hf O O O O O O Hf O O O O Hf O Hf O O Li Li O Li Li O Li Li Li O O Li Li Li Li Li O O", "tags": "011000010001101000101101010110100101011010111000000101110001111011010101222121111121211212211212111121122221112122212222222212112221112211221111111111111111111111", "positions_angstrom": [[4.136, 7.156, 6.337], [5.906, 0.399, 13.773], [9.067, 6.112, 14.139], [8.192, 3.64, 8.655], [0.783, 10.255, 5.989], [3.46, 0.611, 9.021], [5.888, 6.121, 8.556], [4.106, 6.374, 11.63], [10.328, 5.417, 7.934], [1.398, 2.364, 6.482], [1.23, 7.497, 5.908], [5.152, 8.024, 13.86], [5.781, 9.36, 13.1], [1.045, 3.868, 6.058], [2.868, 2.739, 10.36], [9.166, 0.664, 8.854], [3.33, 0.616, 7.414], [4.938, 7.411, 8.952], [5.152, 6.716, 12.817], [4.761, 0.127, 6.874], [2.851, 5.751, 14.728], [8.958, 8.751, 13.847], [5.347, 4.935, 7.534], [3.358, 0.311, 11.612], [4.253, 4.158, 8.443], [4.499, 0.721, 14.457], [7.31, 9.97, 7.09], [1.214, 6.405, 9.965], [9.931, 7.47, 13.794], [4.71, 5.647, 6.218], [8.652, 3.564, 10.217], [0.608, 2.029, 7.864], [0.932, 1.259, 5.354], [1.104, 0.777, 10.16], [3.703, 7.352, 7.896], [4.278, 4.873, 11.024], [5.804, 9.42, 7.158], [5.466, 2.609, 10.223], [8.954, 5.026, 15.415], [8.168, 1.87, 6.708], [0.004, 1.54, 9.264], [9.794, 10.191, 6.585], [9.798, 3.775, 14.802], [6.642, 0.132, 10.448], [2.624, 6.74, 12.049], [0.265, 6.257, 5.465], [1.03, 7.616, 7.538], [5.348, 8.243, 6.09], [2.071, 10.156, 7.007], [5.714, 8.797, 8.662], [7.937, 3.423, 7.082], [10.165, 2.874, 10.117], [8.584, 0.428, 7.332], [2.717, 1.042, 10.386], [4.237, 3.604, 9.992], [1.119, 6.276, 11.602], [6.418, 3.913, 6.905], [10.377, 4.962, 6.372], [2.784, 7.264, 5.48], [4.554, 7.472, 10.489], [0.069, 7.326, 12.304], [7.886, 2.409, 11.041], [5.939, 1.528, 12.566], [0.256, 6.779, 8.702], [6.497, 1.595, 11.027], [8.601, 4.952, 10.94], [2.973, 2.084, 6.784], [9.446, 7.561, 9.199], [0.846, 8.879, 5.138], [0.793, 4.814, 12.089], [8.918, 4.305, 6.127], [3.373, 4.292, 15.108], [3.524, 0.426, 22.613], [10.144, 7.424, 21.15], [6.01, 2.175, 20.85], [0.332, 5.529, 18.462], [6.008, 5.674, 20.857], [7.615, 9.042, 16.554], [4.764, 2.046, 17.266], [7.306, 3.104, 17.81], [5.73, 5.724, 17.528], [9.989, 9.431, 16.908], [0.759, 9.172, 20.857], [2.14, 9.278, 16.823], [0.756, 5.675, 20.863], [2.463, 7.495, 15.586], [0.1, 0.64, 14.573], [2.231, 2.175, 22.242], [0.932, 0.284, 17.523], [8.773, 3.923, 22.618], [8.733, 2.18, 20.654], [3.624, 8.454, 14.204], [10.189, 0.38, 19.081], [3.486, 2.182, 20.658], [7.659, 0.413, 18.566], [10.144, 3.924, 21.147], [8.784, 2.105, 18.517], [9.885, 1.7, 16.831], [6.043, 7.817, 17.13], [5.825, 3.87, 16.8], [6.009, 9.173, 20.854], [10.136, 7.397, 18.983], [9.899, 3.827, 19.031], [3.485, 9.172, 20.661], [3.522, 3.924, 22.616], [8.731, 5.673, 20.661], [2.23, 5.673, 22.246], [3.472, 9.066, 18.387], [9.706, 5.627, 16.736], [8.598, 9.147, 18.488], [2.23, 9.173, 22.245], [0.608, 2.376, 15.236], [8.773, 0.427, 22.608], [8.771, 7.424, 22.62], [7.479, 9.173, 22.242], [7.305, 7.651, 18.684], [10.147, 0.425, 21.141], [6.331, 3.923, 22.667], [3.481, 5.673, 20.66], [7.481, 2.175, 22.238], [3.521, 7.423, 22.615], [4.897, 0.425, 21.143], [6.334, 0.426, 22.668], [1.081, 3.923, 22.674], [3.66, 5.7, 18.34], [7.479, 5.673, 22.245], [7.391, 4.68, 15.559], [3.184, 2.573, 18.426], [1.084, 0.425, 22.668], [1.081, 7.426, 22.677], [6.331, 7.425, 22.67], [5.138, 9.653, 17.7], [2.651, 0.476, 18.739], [3.984, 7.463, 16.88], [4.893, 3.924, 21.142], [8.733, 9.17, 20.659], [4.663, 3.954, 19.018], [4.497, 7.425, 19.144], [0.759, 2.176, 20.854], [4.894, 7.422, 21.144], [1.926, 1.926, 16.785], [8.878, 10.09, 15.257], [1.817, 6.514, 17.468], [2.034, 4.286, 18.77], [6.174, 5.527, 14.343], [4.355, 2.435, 13.615], [4.934, 3.98, 14.706], [8.176, 9.58, 9.944], [3.216, 10.199, 13.388], [3.555, 4.266, 16.748], [7.262, 5.862, 19.212], [9.508, 4.851, 12.624], [3.744, 1.096, 16.041], [2.428, 3.113, 14.494], [6.015, 7.433, 15.059], [10.403, 7.583, 16.783], [1.218, 3.533, 10.992], [8.268, 6.334, 9.8], [5.04, 9.766, 11.068], [6.122, 0.731, 17.551], [0.552, 7.641, 14.943], [7.242, 0.568, 14.648]]}, "run_times": ["melt and quench of 2 cells with the learned potential PET-MAD, 64 runs (162 atoms): 2,382 to 5,534 s each on 4 vCPUs (AMD EPYC, Intel Xeon).", "r²SCAN relaxation, 125 runs (162 atoms): 84 to 815 s each on 16 vCPUs (AMD EPYC, Intel Xeon).", "HSE06 single point, 4 runs (162 atoms): 413 to 590 s each on 16 vCPUs (AMD EPYC)."]}